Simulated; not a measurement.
{"formula": "HfTa4Nb2", "space_group": "Ama2", "property": "plasma frequency and Fermi velocity", "method": {"name": "r²SCAN", "program": "The DFT code and BoltzTraP2 26.3.1", "known_error": "In our tests on 28 metals, its plasma frequencies missed the measured ones by 13% in the median and were mostly too high, most of all in the magnets Fe and FeSn, at 1.7 and 2.6 times the measured."}, "notes": ["BoltzTraP2 interpolated the bands from 930 irreducible k-points. The sums over the Fermi surface are at 300 K, without spin–orbit coupling. The plasma frequency is Drude's, unscreened. All electrons are taken to have one mean free path λ, which isn't calculated. Correlations that make electrons heavier are left out."], "values": {"plasma_frequency_eV": 2.34, "rms_fermi_velocity_1e5_m_per_s": 2.48, "resistivity_times_mean_free_path_1e-16_ohm_m2": 24.0, "lowest_plasma_frequency_eV": 2.1, "highest_plasma_frequency_eV": 2.73, "resistivity_times_mean_free_path_along_best_axis_1e-16_ohm_m2": 18.4, "resistivity_times_mean_free_path_along_worst_axis_1e-16_ohm_m2": 29.8}, "structure": {"cell": {"a": 5.07, "b": 13.49, "c": 7.722}, "sites": [["Hf", "4b", 0.25, 0.1486, 0], ["Ta", "4b", 0.25, 0.0586, 0.3731], ["Ta", "4b", 0.25, 0.2067, 0.6355], ["Ta", "4b", 0.25, 0.2926, 0.308], ["Ta", "4b", 0.25, 0.4373, 0.5828], ["Nb", "4a", 0, 0, 0.7273], ["Nb", "4b", 0.25, 0.354, 0.9504]], "relaxed_in": "r²SCAN", "starting_structure": "a calculated one from the Alexandria database"}, "ground_state": {"method": "r²SCAN", "program": "dft", "energy_above_hull_meV_per_atom": 86, "magnetic_order": "none"}, "notes_on_the_results": {"notes": ["The plasma frequency is 2.73 eV along a, 2.14 along b and 2.10 along c, with a root mean square of 2.34. On their own k-mesh, these sums have 0.64 states per eV and atom at the Fermi level.", "The resistivity times λ is 18.4 × 10⁻¹⁶ Ω m² along a, 27.1 along b and 29.8 along c, with a harmonic mean of 24.0."]}, "run_times": {"this_property": ["r²SCAN single point with band energies, 7 runs (14 atoms, 180 k-points): from 20 s (bands at 60 k-points) to 2.4 min (bands at 930 k-points) on 16 vCPUs, summing to 9.1 min.", "BoltzTraP2, band interpolation and Boltzmann transport, 4 runs (14 atoms, 10 bands): from 3 s (60 irreducible k-points) to 7 s (930 irreducible k-points) on 4 vCPUs (AMD EPYC), summing to 17 s.", "Together these used 2.4 vCPU-hours."]}}